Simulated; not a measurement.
{"formula": "Sr2GaRuO6", "space_group": "Fm-3m", "property": "band gap and magnetic moments under pressure", "method": {"name": "r²SCAN, from cells of slightly less and more volume with the shape and atoms relaxed, at 0 K", "program": "dft", "known_error": "In our tests of r²SCAN on nine mostly stiff crystals without moments, the gap's dE/d ln V was on average 1.0 eV from the measured one and its dE/dP 7 meV per GPa, though a soft crystal's error per GPa can be many times that, and those tests say nothing of a magnet's slopes."}, "notes": ["The remaining notes are on the crystal's structure and ground state.", "r²SCAN can choose the wrong magnetic order, or give one to a crystal that really has none."], "caution": "Some of these results are doubtful; see the notes after them.", "structure": {"cell": {"a": 7.804}, "sites": [["Sr", "8c", 0.25, 0.25, 0.25], ["Ga", "4a", 0, 0, 0], ["Ru", "4b", 0.5, 0.5, 0.5], ["O", "24e", 0.2511, 0, 0]], "relaxed_in": "r²SCAN", "starting_structure": "a calculated one from the Alexandria database"}, "values": {"gap_slope_with_pressure_meV_per_GPa": -7.1, "gap_slope_with_log_volume_eV": 1.28, "least_direct_gap_slope_with_log_volume_eV": 0.75, "log_moment_slope_with_log_volume": 0.16, "hydrostatic_bulk_modulus_GPa": 179}, "ground_state": {"method": "r²SCAN", "program": "dft", "energy_above_hull_meV_per_atom": 0, "band_gap_eV": 0.84, "magnetic_order": "antiferromagnetic"}, "notes_on_the_results": {"notes": ["With 2% less and more volume (steps of 0.02 in ln V), and the shape and atoms relaxed, in the same magnetic order, the pressure changes by +3.74 and −3.41 GPa, which is a bulk modulus of 179 GPa.", "The r²SCAN gap changes by −26 meV when squeezed and by +25 meV when stretched, so dE/d ln V is 1.28 eV and dE/dP is −7.1 meV per GPa.", "The least direct gap changes by −16 meV when squeezed and by +15 meV when stretched, so its dE/d ln V is 0.75 eV and its dE/dP is −4.2 meV per GPa.", "The integral of the spin density's size, which is 0.30 μB per atom, changes by −0.33% when squeezed and by +0.32% when stretched, so d ln m/d ln V is 0.16.", "Its elastic constants didn't settle whether the structure is mechanically stable, and these results are for it with its symmetry kept.", "A slope of under 1 eV in the volume is within the method's error, so even its sign is unsure.", "The remaining notes are on the crystal's structure and ground state.", "Without a U, the gap in r²SCAN of a compound with moments on an open d shell can be several times too narrow.", "The ground state leaves out spin–orbit coupling, which is strong on Ru, and can change or remove the moments, and with them the order and any gap."]}, "run_times": {"this_property": ["r²SCAN relaxation in a fixed cell, 5 runs (20 atoms, 150 k-points, spin-polarised): from 11 s (1 step) to 22 s (3 steps) on 16 vCPUs (Intel Xeon), summing to 82 s.", "r²SCAN single point with band energies, 3 runs (20 atoms, 150 k-points, spin-polarised): from 6 s to 36 s (both of those: bands at 28 k-points) on 16 vCPUs, summing to 49 s.", "Together these used 35 vCPU-minutes."]}}